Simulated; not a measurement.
{"formula": "C19H13BF2N2O2", "space_group": "Cc", "property": "spin–orbit splittings at the band edges", "method": {"name": "r²SCAN with spin–orbit coupling", "program": "dft", "known_error": "In our tests on 11 semiconductors with no atom heavier than tellurium, r²SCAN's split-off energies were typically 5% under the measured ones (in Carrier and Wei, arXiv:cond-mat/0403409), while its gaps are usually too narrow, and its spin splittings have had only one test against measurement (Sakano et al., arXiv:1205.3005)."}, "notes": ["The bands, and so the gap, were made self-consistent with spin–orbit coupling, with no atom moved.", "Coordinates of k are in the reciprocal axes of the conventional cell."], "caution": "The crystal's structure or ground state is in some doubt; see the notes after the results.", "values": {"r²SCAN_gap_without_the_coupling_eV": 1.82, "r²SCAN_gap_with_the_coupling_eV": 1.82, "valence_top_at": "zone-boundary point k = (0.5, 0.5, 0)", "conduction_bottom_at": "near k = (0.29, 1, −0.44)", "valence_spin_splitting_meV": 0, "valence_spin_splitting_coefficient_α_eV_Å": "under 0.05", "conduction_spin_splitting_meV": 0}, "structure": {"cell": {"a": 12.396, "b": 16.117, "c": 7.674, "beta": 99.44}, "sites": [["C", "4a", 0, 0.0029, 0], ["C", "4a", 0.0111, 0.1443, 0.4676], ["C", "4a", 0.0113, 0.4891, 0.8647], ["C", "4a", 0.0222, 0.3806, 0.254], ["C", "4a", 0.0772, 0.4571, 0.2871], ["C", "4a", 0.1031, 0.0118, 0.9498], ["C", "4a", 0.113, 0.1377, 0.4168], ["C", "4a", 0.1477, 0.0924, 0.9178], ["C", "4a", 0.1607, 0.0599, 0.4135], ["C", "4a", 0.1737, 0.3304, 0.6531], ["C", "4a", 0.2574, 0.0947, 0.9026], ["C", "4a", 0.2621, 0.3378, 0.5617], ["C", "4a", 0.2868, 0.2274, 0.7422], ["C", "4a", 0.3204, 0.0159, 0.9493], ["C", "4a", 0.3202, 0.1509, 0.82], ["C", "4a", 0.3339, 0.2735, 0.6183], ["C", "4a", 0.3458, 0.4156, 0.0749], ["C", "4a", 0.4221, 0.1104, 0.8102], ["C", "4a", 0.4536, 0.4254, 0.0129], ["H", "4a", 0.0229, 0.4254, 0.9064], ["H", "4a", 0.0532, 0.3264, 0.1968], ["H", "4a", 0.1019, 0.3688, 0.6466], ["H", "4a", 0.1565, 0.4725, 0.2558], ["H", "4a", 0.1576, 0.1918, 0.3842], ["H", "4a", 0.2704, 0.384, 0.4632], ["H", "4a", 0.2802, 0.4022, 0.9645], ["H", "4a", 0.3245, 0.4722, 0.1398], ["H", "4a", 0.3385, 0.0044, 0.0915], ["H", "4a", 0.3477, 0.3638, 0.167], ["H", "4a", 0.4082, 0.2581, 0.5693], ["H", "4a", 0.4582, 0.4415, 0.5325], ["H", "4a", 0.476, 0.2946, 0.9774], ["B", "4a", 0.1164, 0.2428, 0.9024], ["O", "4a", 0.08, 0.1548, 0.8939], ["O", "4a", 0.263, 0.055, 0.3688], ["N", "4a", 0.188, 0.2641, 0.7612], ["N", "4a", 0.4184, 0.0309, 0.8781], ["F", "4a", 0.0219, 0.2901, 0.8694], ["F", "4a", 0.1751, 0.258, 0.0698]], "relaxed_in": "r²SCAN+rVV10", "starting_structure": "a measured one from the Crystallography Open Database"}, "ground_state": {"method": "r²SCAN+rVV10", "program": "dft", "energy_above_hull_meV_per_atom": 242, "magnetic_order": "none"}, "notes_on_the_results": {"notes": ["Without the coupling, neither edge is a threefold level that lies clear of the other bands, so no split-off energy is given.", "Spins at the valence edge: the band's two branches lie within 1 meV of each other. Near the zone-boundary point k = (0.5, 0.5, 0) they have no splitting that is linear in k, or one with a coefficient under 0.05 eV Å.", "Spins at the conduction edge: the band's two branches lie within 1 meV of each other. The edge lies 0.166 Å⁻¹ from the zone-boundary point k = (0, 1, 0.5), where time reversal makes them meet, and 49 meV lower than the band there. That is more than the splitting, so the edge has been moved by something else, and no linear coefficient describes it.", "The remaining notes are on the crystal's structure and ground state.", "In our tests on crystals of molecules, so narrow a gap in r²SCAN+rVV10 was typically 25 to 40% narrower than HSE06's, which may itself be too narrow."]}, "run_times": {"this_property": ["r²SCAN single point, 2 runs (78 atoms): 8 s (12 k-points) and 20 s (54 k-points) on 16 vCPUs (AMD EPYC).", "r²SCAN single point with band energies, 2 runs (78 atoms, 12 k-points): 19 s (bands at 48 k-points) and 40 s (bands at 42 k-points) on 16 vCPUs.", "r²SCAN+SOC single point with band energies (78 atoms, 12 k-points, with a search for the band edges over many further k-points): 1.9 min on 16 vCPUs (AMD EPYC).", "Together these used 53 vCPU-minutes."]}}